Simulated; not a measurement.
{"material": "amorphous SiO₂/largely crystalline HfO₂ with an oxide layer of 50% Ge and 50% Ho", "family": "dipole layers between amorphous silica and largely crystalline hafnia", "design": {"dopant": "Ho", "codopant": "Ge", "share": 50}, "added_cations_1e14_per_cm2": {"Ge": 3.63, "Ho": 3.63}, "method": "Learned potentials made this structure. NEP89 quenched the two films, and PET-MAD relaxed them, and then, with every mass set to 25 u, melted the middle of the stack at 5000 K, held it at 3200 K for 4.5 ps, cooled it to 1400 K in 9 ps and then to 100 K, and relaxed it. r²SCAN in our DFT code at 500 eV (PAW, Γ point, dipole correction) then relaxed it for up to 12 steps, towards 0.12 eV/Å. Atoms tagged 0 stayed where the potentials put them, and those tagged 2 moved as one body. The undoped stacks' and crystalline oxides' values were calculated beforehand in our DFT code, with the same PAW files. A threshold shift is the vacuum step of a blank, which is the same stack with a layer of HfO₂, less this stack's. The learned potential is poor for open 4f shells, so it melted Y in place of Ho, and only the DFT relaxation tells the two apart. There Ho is trivalent, with its 4f electrons held in the core, so their levels are left out of the gap.", "check_against_measurements": "This method missed its check: for six elements, differences between mean shifts were 0.32 V off, where 0.25 was allowed and predicting no change gives 0.44. That supports a large change's direction, and not its size. The other quantities are unchecked. No measured shift was compared for Ge. No measured shift was compared for Ho.", "limits": "There is no silicon channel, gate metal or fixed charge, and the layer was put at the interface by hand. The potentials have no explicit long-range electrostatics. PET-MAD's energies favour large dipoles more than r²SCAN's do, so it probably exaggerates differences between layers. The slab's free faces can set its gap. The melt's height is fixed by an assumed volume for each oxide, which the added thickness mostly repeats.", "note": "This is one small glass. Its step scatters from glass to glass by 0.6 to 1.2 V, depending on the layer, so only the mean of many is a prediction. A state's shares are as our DFT code divides it among the atoms, and another division would give other shares.", "caution": "Some of these results are doubtful; see the notes after them.", "zero_of_the_shifts": "The blank only adds HfO₂ to HfO₂, which should shift nothing, yet its vacuum step lies 0.26 ± 0.05 V from that of the stack with no layer, for an unknown cause. So the zero of these shifts is unsure by about that much, and those from the blank were mostly more negative than the measured ones. This layer's mean shift is negative from the blank and positive from the stack with no layer, so the calculation doesn't show which way it moves a threshold.", "threshold_shift_of_all_cells_V": {"mean": -0.225, "standard_error": 0.069, "cells": 126, "mean_from_the_stack_with_no_layer": 0.033}, "r2SCAN": {"vacuum_step_hafnia_less_silica_eV": -0.358, "slab_gap_eV": 3.809, "highest_filled_state_shares": {"O": 0.95, "Si": 0.0, "Hf": 0.05, "Ho": 0.0, "Ge": 0.0}, "lowest_empty_state_shares": {"O": 0.62, "Si": 0.05, "Hf": 0.07, "Ho": 0.07, "Ge": 0.19}, "threshold_shift_V": -0.931, "largest_force_left_eV_per_angstrom": 0.314, "dopants": {"Ge": {"effective_coordination_number": 3.95, "oxygen_bond_angstrom": 1.749, "share_of_its_oxygens_on_Si": 0.36, "share_of_its_oxygens_on_Hf": 0.43}, "Ho": {"effective_coordination_number": 4.41, "oxygen_bond_angstrom": 2.193, "share_of_its_oxygens_on_Si": 0.36, "share_of_its_oxygens_on_Hf": 0.5}}, "Si_O_Si_bridges": 43, "oxygens_on_one_Si": 10, "O_O_bonds": 0}, "structure_from_the_learned_potentials": {"cell_angstrom": [10.5, 10.5, 29.0], "elements": "O O O Si O Si Si Si Si O O O Si O O Si O O Si O Si O O Si O Si O Si O Si O O O O O Si O O Si O Si O O O O O O Si O O O O O O O Si O Si Si Si Si O Si O O O O O Si O O O O Hf O Hf Hf O O O O O O O O O Hf Hf O O O Hf O Hf O O O O Hf O Hf O O O Hf O Hf Hf O O O O Hf Hf Hf O Hf Hf O Hf O O O Hf Hf Hf O O O Hf O Hf O O O O O O O O Hf O O O O O Ho O O O Ho O Ho O O O O O O Ge Ge O O Ge Ho Ge", "tags": "1010011110010111110000110000100011111101010100100001000111101011010101002212212212222111212111222221221121112122122111121111221212211121211112221111111111111111111111", "positions_angstrom": [[2.689, 4.924, 10.352], [8.64, 5.703, 7.611], [1.879, 9.683, 9.2], [5.654, 4.928, 6.802], [6.681, 10.021, 8.911], [6.288, 1.073, 9.131], [3.181, 6.078, 11.376], [1.564, 6.829, 13.882], [1.49, 4.742, 9.316], [6.353, 4.644, 8.248], [8.553, 8.902, 7.493], [1.98, 2.279, 12.343], [1.719, 0.686, 8.592], [9.92, 1.938, 11.127], [9.706, 6.464, 11.203], [1.208, 9.95, 13.692], [5.19, 1.088, 10.304], [0.722, 0.042, 12.237], [2.967, 1.622, 6.023], [2.766, 3.223, 5.712], [8.082, 9.222, 8.99], [2.188, 3.916, 8.081], [7.935, 7.907, 9.945], [0.939, 1.443, 11.411], [8.873, 7.211, 5.464], [7.969, 4.474, 8.458], [9.904, 9.843, 5.452], [2.728, 4.519, 6.666], [8.953, 4.206, 12.391], [0.227, 0.651, 5.993], [0.451, 7.987, 6.834], [4.494, 1.259, 5.53], [7.359, 6.642, 12.384], [9.051, 10.258, 9.84], [8.17, 4.638, 10.056], [2.891, 8.444, 9.398], [1.584, 1.562, 9.923], [2.332, 6.792, 15.346], [8.563, 2.838, 6.07], [3.612, 0.204, 12.019], [8.208, 5.837, 6.04], [7.562, 1.892, 9.752], [2.876, 1.287, 7.617], [4.359, 2.343, 13.551], [8.455, 3.114, 7.684], [5.592, 3.574, 5.936], [2.342, 5.975, 12.767], [9.53, 8.482, 6.28], [0.432, 0.506, 7.609], [6.58, 5.996, 5.993], [1.726, 0.815, 5.331], [2.676, 7.47, 10.671], [4.114, 5.325, 6.927], [0.811, 6.047, 8.62], [7.326, 1.817, 5.655], [8.422, 7.445, 11.448], [5.893, 9.394, 11.818], [3.158, 1.379, 13.067], [4.731, 10.178, 10.99], [1.43, 6.865, 7.368], [8.639, 1.09, 10.69], [1.761, 5.754, 6.217], [9.528, 4.848, 11.041], [0.246, 4.187, 10.214], [8.563, 4.352, 5.385], [8.666, 5.195, 16.187], [5.712, 1.647, 7.769], [4.285, 9.184, 9.792], [5.797, 2.002, 6.198], [8.68, 8.77, 12.369], [2.737, 7.598, 7.998], [9.898, 2.016, 5.689], [8.153, 3.036, 21.856], [9.626, 10.035, 23.24], [4.241, 4.807, 19.772], [9.628, 3.035, 23.24], [1.789, 8.285, 22.137], [6.839, 8.158, 19.957], [0.422, 4.783, 23.608], [2.902, 6.535, 21.852], [1.576, 4.766, 20.037], [5.623, 6.537, 21.659], [8.481, 1.286, 23.669], [3.23, 4.785, 23.667], [8.151, 6.538, 21.856], [9.518, 4.774, 19.65], [5.417, 3.064, 19.518], [0.313, 6.432, 19.563], [0.422, 8.286, 23.611], [6.706, 6.436, 17.901], [5.622, 10.035, 21.659], [5.089, 9.954, 19.443], [1.493, 3.084, 18.036], [8.016, 4.706, 18.241], [0.376, 3.034, 21.652], [5.67, 1.285, 23.616], [2.904, 3.035, 21.852], [8.482, 8.287, 23.669], [4.376, 3.034, 23.242], [4.269, 8.172, 19.716], [7.04, 1.286, 22.144], [3.229, 1.286, 23.666], [3.952, 6.249, 17.656], [5.189, 7.232, 15.196], [7.041, 4.786, 22.142], [9.548, 1.31, 19.922], [5.352, 6.564, 19.502], [0.291, 10.146, 19.526], [0.373, 10.034, 21.653], [4.246, 1.358, 19.831], [0.374, 6.536, 21.654], [8.483, 4.788, 23.668], [7.724, 8.305, 18.065], [7.038, 8.286, 22.146], [1.791, 4.783, 22.137], [1.586, 1.243, 19.961], [2.779, 4.676, 18.349], [2.849, 1.399, 18.331], [6.806, 4.765, 19.97], [4.373, 10.035, 23.243], [1.096, 8.32, 19.898], [6.771, 1.384, 20.018], [10.474, 2.276, 15.216], [5.381, 3.144, 15.054], [1.79, 1.286, 22.136], [9.627, 6.536, 23.24], [9.306, 7.016, 18.415], [5.671, 4.784, 23.613], [8.37, 8.003, 16.135], [4.374, 6.534, 23.243], [5.626, 3.034, 21.658], [8.066, 1.188, 18.539], [6.584, 10.058, 18.019], [5.562, 1.336, 16.002], [3.229, 8.285, 23.665], [9.056, 9.732, 18.687], [0.422, 1.286, 23.608], [3.668, 10.186, 18.018], [1.207, 5.992, 17.814], [8.551, 0.63, 16.457], [0.105, 3.04, 19.497], [2.901, 10.035, 21.853], [8.15, 10.036, 21.856], [5.67, 8.285, 23.618], [9.179, 2.894, 18.019], [0.115, 9.958, 14.914], [6.491, 4.732, 11.976], [1.568, 8.402, 13.451], [4.084, 4.548, 15.578], [6.549, 4.609, 14.147], [7.166, 6.74, 14.851], [6.74, 3.105, 17.947], [10.268, 6.837, 16.347], [4.011, 3.03, 17.928], [7.399, 2.297, 14.561], [2.416, 0.457, 14.203], [7.837, 0.87, 12.085], [0.096, 6.248, 14.251], [7.001, 9.845, 14.397], [7.096, 0.785, 15.417], [10.361, 0.795, 16.063], [0.788, 0.422, 17.526], [4.728, 5.792, 11.624], [3.955, 6.286, 15.902], [9.072, 3.737, 14.552], [7.326, 9.84, 12.695]]}, "structure_after_r2SCAN": {"cell_angstrom": [10.5, 10.5, 29.0], "elements": "O O O Si O Si Si Si Si O O O Si O O Si O O Si O Si O O Si O Si O Si O Si O O O O O Si O O Si O Si O O O O O O Si O O O O O O O Si O Si Si Si Si O Si O O O O O Si O O O O Hf O Hf Hf O O O O O O O O O Hf Hf O O O Hf O Hf O O O O Hf O Hf O O O Hf O Hf Hf O O O O Hf Hf Hf O Hf Hf O Hf O O O Hf Hf Hf O O O Hf O Hf O O O O O O O O Hf O O O O O Ho O O O Ho O Ho O O O O O O Ge Ge O O Ge Ho Ge", "tags": "1010011110010111110000110000100011111101010100100001000111101011010101002212212212222111212111222221221121112122122111121111221212211121211112221111111111111111111111", "positions_angstrom": [[2.662, 4.888, 10.346], [8.64, 5.703, 7.611], [1.834, 9.675, 9.194], [5.654, 4.928, 6.802], [6.681, 10.021, 8.911], [6.3, 1.076, 9.129], [3.285, 6.039, 11.29], [1.54, 6.767, 13.638], [1.469, 4.73, 9.313], [6.353, 4.644, 8.248], [8.553, 8.902, 7.493], [1.981, 2.214, 12.392], [1.719, 0.686, 8.592], [9.952, 1.954, 11.079], [9.658, 6.416, 11.191], [1.115, 9.773, 13.428], [5.198, 1.132, 10.297], [0.727, -0.017, 12.012], [2.967, 1.622, 6.023], [2.766, 3.223, 5.712], [8.082, 9.222, 8.99], [2.188, 3.916, 8.081], [7.926, 7.897, 9.933], [0.972, 1.458, 11.374], [8.873, 7.211, 5.464], [7.969, 4.474, 8.458], [9.904, 9.843, 5.452], [2.728, 4.519, 6.666], [8.852, 4.143, 12.353], [0.227, 0.651, 5.993], [0.451, 7.987, 6.834], [4.494, 1.259, 5.53], [7.312, 6.564, 12.379], [9.073, 10.25, 9.809], [8.145, 4.608, 10.044], [2.886, 8.461, 9.388], [1.637, 1.602, 9.898], [2.126, 7.084, 15.152], [8.563, 2.838, 6.07], [3.716, 0.248, 12.107], [8.208, 5.837, 6.04], [7.581, 1.877, 9.747], [2.876, 1.287, 7.617], [4.141, 2.238, 13.991], [8.455, 3.114, 7.684], [5.592, 3.574, 5.936], [2.584, 5.935, 12.752], [9.53, 8.482, 6.28], [0.432, 0.506, 7.609], [6.58, 5.996, 5.993], [1.726, 0.815, 5.331], [2.756, 7.439, 10.626], [4.114, 5.325, 6.927], [0.811, 6.047, 8.62], [7.326, 1.817, 5.655], [8.365, 7.38, 11.439], [5.933, 9.369, 11.661], [3.106, 1.308, 13.214], [4.731, 10.225, 10.984], [1.43, 6.865, 7.368], [8.679, 1.082, 10.664], [1.761, 5.754, 6.217], [9.476, 4.808, 11.032], [0.219, 4.187, 10.207], [8.563, 4.352, 5.385], [8.629, 5.201, 15.854], [5.712, 1.647, 7.769], [4.231, 9.284, 9.764], [5.797, 2.002, 6.198], [8.657, 8.7, 12.352], [2.737, 7.598, 7.998], [9.898, 2.016, 5.689], [8.078, 2.944, 21.404], [9.552, 9.943, 22.789], [4.142, 4.682, 19.194], [9.553, 2.943, 22.789], [1.714, 8.193, 21.686], [6.787, 7.964, 19.556], [0.347, 4.691, 23.156], [2.827, 6.443, 21.401], [1.521, 4.672, 19.563], [5.548, 6.445, 21.207], [8.406, 1.194, 23.217], [3.155, 4.693, 23.215], [8.076, 6.446, 21.405], [9.462, 4.663, 19.297], [5.354, 3.055, 18.996], [0.264, 6.283, 19.125], [0.347, 8.194, 23.16], [6.517, 6.462, 17.377], [5.547, 9.943, 21.208], [4.963, 9.929, 19.045], [1.37, 2.985, 17.598], [7.968, 4.8, 17.859], [0.301, 2.942, 21.201], [5.596, 1.193, 23.164], [2.83, 2.943, 21.401], [8.407, 8.195, 23.218], [4.301, 2.942, 22.791], [4.21, 8.182, 19.494], [6.965, 1.194, 21.693], [3.154, 1.194, 23.214], [3.67, 6.538, 17.526], [4.971, 7.392, 14.978], [6.966, 4.694, 21.691], [9.552, 1.162, 19.513], [5.191, 6.545, 19.089], [0.326, 10.008, 19.113], [0.298, 9.942, 21.202], [4.162, 1.369, 19.314], [0.299, 6.444, 21.202], [8.408, 4.696, 23.216], [7.666, 8.197, 17.711], [6.963, 8.194, 21.694], [1.716, 4.691, 21.686], [1.55, 1.148, 19.521], [2.695, 4.6, 17.734], [2.739, 1.294, 17.85], [6.719, 4.696, 19.527], [4.298, 9.943, 22.792], [1.065, 8.173, 19.451], [6.714, 1.433, 19.499], [10.456, 2.083, 14.834], [5.23, 3.262, 15.46], [1.715, 1.194, 21.685], [9.552, 6.444, 22.789], [9.141, 6.773, 18.034], [5.596, 4.692, 23.161], [8.309, 7.979, 15.793], [4.299, 6.442, 22.791], [5.551, 2.942, 21.207], [8.079, 0.935, 18.196], [6.55, 9.913, 17.749], [5.688, 1.309, 16.17], [3.154, 8.193, 23.213], [9.084, 9.531, 18.324], [0.347, 1.194, 23.157], [3.51, 10.042, 17.655], [1.044, 5.831, 17.321], [8.541, 0.517, 16.131], [-0.002, 2.947, 19.079], [2.826, 9.943, 21.402], [8.075, 9.944, 21.405], [5.595, 8.193, 23.166], [8.844, 2.82, 17.711], [-0.036, 9.707, 14.595], [6.447, 4.627, 12.085], [1.413, 8.26, 13.009], [3.698, 4.771, 15.691], [6.184, 4.653, 14.197], [6.91, 6.66, 14.825], [6.346, 3.664, 17.205], [10.181, 6.834, 15.923], [3.916, 2.884, 17.28], [7.262, 2.394, 14.433], [2.264, 0.22, 14.128], [7.916, 0.823, 12.072], [0.147, 6.021, 13.952], [6.789, 9.891, 14.245], [7.018, 0.84, 15.199], [10.31, 0.607, 15.672], [0.747, 0.296, 17.128], [4.832, 5.714, 11.39], [3.718, 6.572, 15.772], [9.074, 3.625, 14.44], [7.32, 9.791, 12.607]]}, "notes_on_the_results": {"known_limit": "Where our DFT code holds a lanthanide's 4f shell in the core, it uses pslibrary's PAW files with an added f projector. That projector was set by agreement with VASP, so a repeat in VASP isn't wholly independent. "}, "run_times": ["melt and quench of 2 cells with the learned potential PET-MAD, 64 runs (166 atoms): 2,345 to 5,804 s each on 4 vCPUs (AMD EPYC, Intel Xeon).", "r²SCAN relaxation in our DFT code, 127 runs (166 atoms): 104 to 1,293 s each on 16 vCPUs (AMD EPYC, Intel Xeon).", "HSE06 single point in our DFT code, 4 runs (166 atoms): 643 to 992 s each on 16 vCPUs (AMD EPYC)."]}